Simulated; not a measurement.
{"formula": "VF5", "space_group": "Pnma", "property": "band gap under pressure", "method": {"name": "r²SCAN+rVV10, from cells of slightly less and more volume with the shape and atoms relaxed, at 0 K", "program": "dft", "known_error": "In our tests of r²SCAN on nine mostly stiff crystals without moments, the gap's dE/d ln V was on average 1.0 eV from the measured one and its dE/dP 7 meV per GPa, though a soft crystal's error per GPa can be many times that."}, "notes": ["Its molecules, chains or layers are only weakly bound to one another, so the modulus, and any slope per GPa, is rough.", "The remaining notes are on the crystal's structure and ground state.", "The gap of a halide in r²SCAN+rVV10 is typically 25 to 35% too narrow, by our tests."], "caution": "Some of these results are doubtful; see the notes after them.", "values": {"gap_slope_with_pressure_meV_per_GPa": -15.8, "gap_slope_with_log_volume_eV": 0.27, "least_direct_gap_slope_with_log_volume_eV": 0.2, "hydrostatic_bulk_modulus_GPa": 17.1}, "structure": {"cell": {"a": 7.327, "b": 5.378, "c": 15.786}, "sites": [["V", "4c", 0.045, 0.25, 0.1419], ["V", "4c", 0.1016, 0.25, 0.6206], ["F", "4c", 0.0152, 0.25, 0.7223], ["F", "4c", 0.0244, 0.25, 0.2509], ["F", "4c", 0.1507, 0.25, 0.0439], ["F", "4c", 0.2578, 0.25, 0.538], ["F", "8d", 0.0307, 0.5141, 0.4167], ["F", "8d", 0.1035, 0.5144, 0.8777], ["F", "8d", 0.233, 0.5007, 0.1686]], "relaxed_in": "r²SCAN+rVV10", "starting_structure": "a measured one from the Crystallography Open Database"}, "ground_state": {"method": "r²SCAN+rVV10", "program": "dft", "energy_above_hull_meV_per_atom": 0, "band_gap_eV": 3.27, "magnetic_order": "none"}, "notes_on_the_results": {"notes": ["With 2% less and more volume (steps of 0.02 in ln V), and the shape and atoms relaxed, the pressure changes by +0.38 and −0.31 GPa, which is a bulk modulus of 17.1 GPa. Each 1% of volume changes a by 0.36%, b by 0.16% and c by 0.48%.", "The r²SCAN+rVV10 gap changes by −5 meV when squeezed and by +6 meV when stretched, so dE/d ln V is 0.27 eV and dE/dP is −15.8 meV per GPa.", "The least direct gap changes by −3 meV when squeezed and by +5 meV when stretched, so its dE/d ln V is 0.20 eV and its dE/dP is −11.9 meV per GPa.", "Its elastic constants didn't settle whether the structure is mechanically stable, and these results are for it with its symmetry kept.", "A slope of under 1 eV in the volume is within the method's error, so even its sign is unsure.", "The remaining notes are on the crystal's structure and ground state.", "Its volume ends 9% smaller than in the measured structure from which it began. The calculation leaves out thermal and zero-point expansion."]}, "run_times": {"this_property": ["r²SCAN+rVV10 relaxation in a fixed cell, 6 runs (48 atoms, 64 k-points): from 24 s (1 step) to 84 s (6 steps) on 16 vCPUs (AMD EPYC), summing to 5.7 min.", "r²SCAN+rVV10 single point with band energies, 3 runs (48 atoms, 18 k-points, bands at 29 k-points): 15 to 17 s each on 16 vCPUs (AMD EPYC), summing to 49 s.", "Together these used 1.7 vCPU-hours."]}}